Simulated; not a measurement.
{"property": "capture of carriers at a defect's level", "host": "β-Ga₂O₃", "formula": "Ga2O3", "space_group": "C2/m", "defect": "Mg on a site of Ga next to Mg on a site of Ga", "symbol": "Mg_Ga–Mg_Ga", "level": "(+1/0)", "lies_on": "site 1 of Ga's 2 kinds (4 O at a mean 1.84 Å in the crystal) and site 2 of Ga's 2 kinds (6 O at a mean 2.00 Å in the crystal)", "series": ["Capture at the levels of Mg_Ga–Mg_Ga in β-Ga₂O₃", "Capture at the (+1/0) level of Mg_Ga in β-Ga₂O₃, alone and with a neighbouring defect"], "method": "Every value is calculated by DFT, and not measured, in our plane-wave PAW DFT code. Each is under its method's name: the screened hybrid HSE06; DD-r²SCAN, which is r²SCAN with a share of 1/ε∞ = 0.265 of unscreened exact exchange; the middle-range hybrid HISS; or plain r²SCAN, whose gap is too narrow. The cell has 170 sites, on r²SCAN's lattice, with one mean-value k-point and smooth cutoffs centred on 510 eV (HSE06 and HISS) and 540 eV (DD-r²SCAN and r²SCAN). Each charge's start came from a search of many sites, shapes and spins in r²SCAN and HSE06, on an earlier build. HSE06 relaxed those starts. To find two states that a downhill path joins, one charge's structure is then given the other charge and relaxed. Each method relaxed both states at those spins, and followed each along the line through the minima, with closed shells kept unpolarised. Lower electronic states were searched for at both minima's structures, and not at the other points. The points take a looser SCF tolerance than the default, which moved a test's energy by under 0.2 meV. Where the carrier leaves its orbital on the defect, the difference of the two curves is extended as a straight line. Levels have Kumagai and Oba's correction (Phys. Rev. B 89, 195205), and count from that method's own band edges. The ions beyond the cell are added, as a second vibration that a point charge displaces, to the relaxation energies, Huang–Rhys factors, light, barriers and cross-sections. Cross-sections follow Alkauskas, Yan and Van de Walle (Phys. Rev. B 90, 075202), on each method's anharmonic curves. All take HSE06's electron–phonon coupling with the bands within 26 meV of the edge, uncorrected for the cell's charge, and a point charge's Sommerfeld factor at HSE06's harmonic mean mass. That analysis is by our own code. There is no spin–orbit coupling, dispersion term, vibrational entropy or narrowing of the gap by vibrations.", "lab_check": {"result": "This kind missed most of the marks that were set before it was compared with measurements. Only its levels passed. The figures are HSE06's, mostly for Si, Ge and GaN, and no gate oxide or silicon nitride was checked.", "levels": "Passed in HSE06 and DD-r²SCAN, and missed in the other two. 55 of 57 were found, and missed by 0.13 eV on average (10% of the gap), and by up to 0.67. DD-r²SCAN's missed by 0.13, HISS's by 0.18 and r²SCAN's by 0.28. Differences within a host missed by 0.14 eV, which is 90% of their mean size, though those over 0.2 eV had the right sign in 93% of pairs. The only three in oxides (Ga₂O₃ and ZnO) were all about 0.4 eV too shallow (34 to 71% of their depth). HSE06's gaps of GaN and AlN are 8% too narrow, and the other hybrids' 5 to 16% too wide. Oxides' gaps may be further off.", "relaxation_energies": "Missed. 20 were too large by 0.17 eV on average (53% of the measured mean), as an offset and not a factor, and the other hybrids' were larger still. In GaN about 0.07 eV of that comes from how the measured ones are defined. Changes within a host were good to 28%, and those over 0.1 eV had the right sign in 96% of pairs. Ten phonon energies were 37% too low, largely as they leave out the ions beyond the cell.", "light": "Missed. All 16 energies were too low, by 0.45 eV on average (17%; DD-r²SCAN's missed by 12% and HISS's by 11%) and by up to 1.3 in ZnO, though changes over 0.2 eV within a host all had the right sign. Ten widths in GaN were within 11% on average, but their order was unreliable.", "cross_sections": "Missed badly. 30 of 44 got a value. The 16 that release under three times their relaxation energy were off by a median factor of 10, and by up to 10⁵. The other 14 were off by a median factor of about 6,000, and by up to 10¹⁰ or more, nearly all too low, as were all 7 at attractive centres.", "barriers": "Missed. The cross-sections' own had a value for only 11, which missed by 0.02 eV on average, or as much as their size. Of the 16 classical barriers on the curves, 8 were under 0.1 eV, and the rest were 0.12 to 2.3 eV. So a high barrier or a small cross-section here doesn't show that the real capture is slow."}, "known_error": "A random sample, of 69 levels of 25 defects, was repeated in HSE06 in a cell about twice as large, at one k-point. In gaps over 2 eV the levels moved by 0.3% of the gap on average, the relaxation energies by 1.5% of their mean and the barriers by 5% of theirs. In narrower gaps those were 1.3%, 7% and 27%, the last mostly in a few cases. Cross-sections typically moved under twofold, but at worst by over 10⁵ (in Ge). By the later, fuller set of those repeats, about one in nine distances between the minima, and one in seven Huang–Rhys factors, moved by 10% or more. Searching 26 crossings in all coordinates changed their barriers by about 20% of their mean, and lowered 5 by over 0.1 eV. In a small cell, VASP's HSE06 repeated 172 sums of the two relaxation energies to 0.3% of their mean in the wider gaps, and to 0.5% in the narrower. In one more it ended in another electronic state, and was 55% higher. A barrier that rests on an extended curve is rough. Searching 61 defects again, with three times the random moves, found a lower state at 7 of their 183 stable charges (4%).", "definitions": "Q is the mass-weighted distance along the straight line from the higher charge's minimum (x = 0) to the lower's (x = 1). A charge's relaxation energy is its energy at the other's structure above its own minimum. Its phonon energy is from the cell's curvature along Q about that minimum, and its Huang–Rhys factor counts the phonons in its relaxation. A barrier on the curves is the least classical energy at which the two states meet, with the carrier at its band's edge. Tunnelling or a crossing off the line can make a real activation energy far lower, and a repulsive centre's field adds to it. Marcus's is (released − λ)²/4λ, for the mean relaxation energy λ, where the two are within twofold. A capture is inverted if it releases more than the final charge's relaxation energy. Light's energies are vertical ones, between the level and that band's edge. They're given where they lie in the gap and both charges keep the carrier on the defect, and don't show that it glows. A width is at half height, for a Gaussian. It takes one vibration along the line for all those in the cell, and so is narrower than they would give wherever soft and stiff ones both take part. A cross-section is for direct capture by many phonons alone, into one final structure, and is the coefficient over √(3kT/m), with the density-of-states mass. It leaves out capture through excited or hydrogen-like states, other vibrations, Auger capture and light, so a real one can be far larger. The carrier is taken to be in its band, though many oxides trap holes by themselves. A host's atom between the sites, with an empty site beside it, has sometimes just swung aside by about 1 Å, with its bonds whole. A small v is a vacancy.", "notes_with_values_in_HSE06_unless_they_name_another_method": ["In this host HSE06 traps a hole with no defect, about 0.24 eV from its band's edge. So a defect binds one only by as much as its level is deeper than that.", "Some of these results are doubtful; see the notes after them."], "band_gap_eV": {"HSE06": 4.21, "DD-r²SCAN": 5.54, "HISS": 5.39, "r²SCAN": 3.02}, "level_above_valence_band_eV": {"HSE06": 0.45, "DD-r²SCAN": 1.24, "HISS": 1.07, "r²SCAN": -0.09}, "distance_between_the_minima_u½Å": {"HSE06": 2.63, "DD-r²SCAN": 2.77, "HISS": 2.84, "r²SCAN": 0.46}, "longest_move_of_an_atom_Å": {"HSE06": 0.2, "DD-r²SCAN": 0.21, "HISS": 0.22, "r²SCAN": 0.02}, "part_of_each_relaxation_energy_from_ions_beyond_the_cell_eV": 0.3, "states": [{"charge": 1, "net_spin_μB": 3, "structure_in_HSE06": "One Mg lies on a 4-fold site of Ga, with 4 O at 1.87 to 1.99 Å. One Mg lies on a 6-fold site of Ga, with 6 O at 1.99 to 2.15 Å. Those two atoms are 3.54 Å apart.", "relaxation_is_a_rough_one_from_an_extended_curve_in": "HSE06 and DD-r²SCAN", "relaxation_energy_eV": {"HSE06": 1.07, "DD-r²SCAN": 1.29, "HISS": 1.37, "r²SCAN": 0.32}, "phonon_energy_meV": {"HSE06": 31, "DD-r²SCAN": 32, "HISS": 33, "r²SCAN": 31}, "Huang_Rhys_factor": {"HSE06": 29.0, "DD-r²SCAN": 34.0, "HISS": 37.0, "r²SCAN": 4.5}}, {"charge": 0, "net_spin_μB": 2, "structure_in_HSE06": "One Mg lies on a 4-fold site of Ga, with 4 O at 1.87 to 1.99 Å. One Mg lies on a 6-fold site of Ga, with 6 O at 2.01 to 2.13 Å. Those two atoms are 3.58 Å apart.", "relaxation_energy_eV": {"HSE06": 1.22, "DD-r²SCAN": 1.42, "HISS": 1.5, "r²SCAN": 0.33}, "phonon_energy_meV": {"HSE06": 37, "DD-r²SCAN": 38, "HISS": 39, "r²SCAN": 38}, "Huang_Rhys_factor": {"HSE06": 28.0, "DD-r²SCAN": 33.0, "HISS": 35.0, "r²SCAN": 4.7}}], "electron_capture": {"reaction": "Mg_Ga–Mg_Ga(+1) + e⁻ → Mg_Ga–Mg_Ga(0)", "centre": "attractive", "energy_released_eV": {"HSE06": 3.76, "DD-r²SCAN": 4.3, "HISS": 4.32, "r²SCAN": 3.12}, "barrier_rests_on_an_extended_curve_in": "HSE06, DD-r²SCAN, HISS and r²SCAN", "barrier_on_the_curves_eV": {"r²SCAN": "over 2.5"}, "Marcus's_barrier_eV": {"HSE06": 1.5, "DD-r²SCAN": 1.61, "HISS": 1.45, "r²SCAN": "over 2.5"}, "emitted_light_eV": {"HSE06": 2.54, "DD-r²SCAN": 2.89, "HISS": 2.82, "r²SCAN": 2.78}, "its_width_at_0_K_eV": {"HSE06": 0.51, "DD-r²SCAN": 0.56, "HISS": 0.59, "r²SCAN": 0.38}, "doubts_on_the_cross_section": "In HSE06 the capture releases over three times its relaxation energy, where one vibration gives far too little, and other routes usually take over. The coupling along the line is very weak, as it is where symmetry forbids it, so other vibrations, or a band just past the edge, may carry the capture. An attractive centre often captures much faster through its hydrogen-like states.", "direct_multiphonon_cross_section_at_300_K_cm²": {"HSE06": "under 1e-24", "DD-r²SCAN": "under 1e-24", "HISS": "under 1e-24", "r²SCAN": "under 1e-24"}, "in_HSE06": {"coupling_eV_per_u½Å": 0.0036, "coupling_taken_at": "Mg_Ga–Mg_Ga(+1)", "Sommerfeld_factor_at_300_K": 7.7}}, "hole_capture": {"reaction": "Mg_Ga–Mg_Ga(0) + h⁺ → Mg_Ga–Mg_Ga(+1)", "centre": "neutral", "energy_released_eV": {"HSE06": 0.45, "DD-r²SCAN": 1.24, "HISS": 1.07, "r²SCAN": -0.09}, "barrier_rests_on_an_extended_curve_in": "HSE06 and DD-r²SCAN", "barrier_on_the_curves_eV": {"DD-r²SCAN": 0.0, "HISS": 0.02}, "Marcus's_barrier_eV": {"HSE06": 0.1, "DD-r²SCAN": 0.0, "HISS": 0.02, "r²SCAN": 0.14}, "absorbed_light_that_frees_the_carrier_eV": {"HSE06": 1.67, "DD-r²SCAN": 2.66, "HISS": 2.57, "r²SCAN": 0.24}, "doubts_on_the_cross_section": "A value over 1.1e-14 cm² passes what s-wave scattering allows at 300 K, so it only shows that the capture is very fast.", "direct_multiphonon_cross_section_at_300_K_cm²": {"HSE06": 3.7e-16, "DD-r²SCAN": 1.5e-14, "HISS": 7.7e-15, "r²SCAN": 4.3e-18}, "its_range_among_the_hybrids_in_decades": 1.6, "in_HSE06": {"coupling_eV_per_u½Å": 0.022, "coupling_taken_at": "Mg_Ga–Mg_Ga(+1)", "Sommerfeld_factor_at_300_K": 1.0, "coefficient_at_300_K_cm³_per_s": 2.3e-09, "cross_section_cm²": {"150 K": 1.6e-16, "450 K": 6.1e-16}, "its_activation_energy_near_300_K_eV": 0.04}}, "agreement_between_methods": {"the_level_lies": {"in the gap's lower half": "HSE06, DD-r²SCAN and HISS", "outside the gap": "r²SCAN"}, "the_lower_barrier_on_the_curves_is": {"the hole's": "HSE06, DD-r²SCAN, HISS and r²SCAN"}, "the_electron's_capture_is": {"inverted": "HSE06, DD-r²SCAN, HISS and r²SCAN"}, "the_hole's_capture_is": {"not inverted": "HSE06, DD-r²SCAN, HISS and r²SCAN"}, "range_of_λ_among_the_hybrids_as_percent_of_its_mean": 22}, "atoms_in_HSE06": {"orbital_that_takes_the_carrier": "By Löwdin's projections at x = 0.5 and one k-point, which can make like atoms differ, it has 67% on O9 (mostly p), and 4% on the half of the atoms that is furthest from the defect.", "bonds_and_near_distances_that_change_most_Å_from_+1_to_0": ["Ga1–O9 2.092 → 1.895", "O9–Mg2 2.146 → 2.007", "Ga1–O12 1.974 → 2.106", "Ga2–O9 1.923 → 1.802", "O7–Mg2 2.053 → 2.134", "Ga3–O10 2.121 → 2.051"], "columns": "atom | place at x = 0, in Å from the defect's middle | move to x = 1, in Å | moments at x = 0 and 1, in μB | Bader charges likewise", "nearest_atoms": ["Mg1 | 1.57 -0.74 0.36 | 0.00 0.01 0.01 | 0.01 0.02 | 1.74 1.74", "Mg2 | -1.57 0.74 -0.36 | -0.02 0.07 0.07 | 0.01 0.01 | 1.75 1.75", "O1 | 1.84 -0.72 2.21 | -0.01 0.00 0.01 | 0.02 0.01 | -1.43 -1.44", "O2 | 2.84 -0.73 -1.04 | 0.00 0.00 0.00 | 0.00 0.00 | -1.43 -1.43", "O3 | 0.45 0.87 0.01 | 0.02 -0.01 -0.04 | 0.75 0.75 | -0.93 -0.93", "O4 | 0.44 -2.31 -0.12 | 0.00 0.01 0.01 | 0.66 0.66 | -0.95 -0.95", "O5 | -1.79 -0.80 0.89 | 0.00 0.00 0.01 | 0.03 0.03 | -1.39 -1.39", "O6 | -3.48 0.82 -0.98 | -0.01 -0.02 -0.03 | 0.01 0.00 | -1.40 -1.40", "O7 | -1.40 -0.81 -1.71 | 0.00 0.01 0.02 | 0.00 0.00 | -1.39 -1.39", "O8 | -1.37 2.40 -1.66 | -0.01 0.00 -0.03 | 0.00 0.00 | -1.39 -1.39", "O9 | -1.81 2.38 0.99 | -0.06 0.00 -0.07 | 0.83 0.01 | -0.81 -1.40", "Ga2 | -1.35 2.33 2.86 | -0.05 0.01 -0.20 | 0.01 0.00 | 1.98 1.97", "O10 | -3.40 3.84 -0.92 | -0.02 0.02 -0.03 | 0.01 0.00 | -1.34 -1.35", "O11 | -4.25 3.82 2.12 | -0.05 0.03 0.01 | 0.02 0.00 | -1.33 -1.34", "O12 | -1.34 5.39 -1.70 | 0.00 -0.01 0.04 | 0.00 0.00 | -1.35 -1.34", "Ga3 | -3.26 5.38 -2.38 | 0.01 -0.02 0.03 | 0.00 0.00 | 2.05 2.05"]}, "curves_in_HSE06": {"columns": "x | Q in u½Å | the cell's energy in eV above its own minimum, of Mg_Ga–Mg_Ga(+1) | of Mg_Ga–Mg_Ga(0). Brackets mark a point that the curve leaves out, as one charge's electrons are changing their state there or before it, and a dash one that wasn't obtained.", "points": ["-1.85 | -4.86 | 2.600 | –", "-1.35 | -3.55 | 1.397 | –", "-0.88 | -2.31 | 0.597 | –", "-0.43 | -1.13 | 0.143 | (1.468)", "0.00 | 0.00 | 0.000 | 0.918", "0.25 | 0.66 | 0.048 | 0.556", "0.50 | 1.32 | 0.185 | 0.261", "0.75 | 1.97 | (0.374) | 0.068", "1.00 | 2.63 | (0.505) | 0.000", "1.36 | 3.58 | (0.679) | 0.158", "1.70 | 4.46 | – | 0.620", "2.03 | 5.33 | – | 1.421", "2.36 | 6.20 | – | 2.625"]}, "host_crystal": {"primitive_cell_Å": ["0.0000 3.0398 0.0000", "-1.3888 0.0000 5.6410", "6.1283 -1.5199 0.0022"], "supercell_matrix": [[-2, -2, -1], [-4, 1, 0], [1, -1, -2]], "nearest_image_Å": 12.6, "means_over_directions_in_r²SCAN": {"optical_permittivity": 3.78, "static_permittivity": 11.0, "mean_longitudinal_optical_phonon_meV": 80}, "masses_of_one_band_and_valley_in_HSE06": {"electron": {"density_of_states": 0.27, "harmonic_mean": 0.27}, "hole": {"density_of_states": 3.7, "harmonic_mean": 3.6}}}, "notes_on_the_results": {"notes_with_values_in_HSE06_unless_they_name_another_method": ["This Mg_Ga–Mg_Ga(+1) lies 0.04 eV above the lowest that was found at that charge, which lies on site 2 of Ga's 2 kinds (6 O at a mean 2.00 Å in the crystal) and site 2 of Ga's 2 kinds (6 O at a mean 2.00 Å in the crystal). The level between the two charges' lowest states, which needs a change of site, is at 0.49 eV from the valence band's edge.", "When the lowest Mg_Ga–Mg_Ga(+1) was given an electron, it relaxed to a state 0.10 eV above the lowest Mg_Ga–Mg_Ga(0), which lies on site 1 of Ga's 2 kinds (4 O at a mean 1.84 Å in the crystal) and site 2 of Ga's 2 kinds (6 O at a mean 2.00 Å in the crystal).", "In HSE06 the carrier changes its orbital on the defect between the minima. The curves keep to one orbital, so barriers beyond that change are less sure.", "In r²SCAN the level lies outside the gap, so one of the two charges would give up its carrier to a band.", "In r²SCAN the carrier's orbital reaches across much of the cell, so its values may depend on the cell's size."]}, "run_times": ["HSE06 relaxation and search for lower electronic states in our DFT code, 4 runs (170 atoms): 30 to 50 s each on one H100.", "HSE06 in our DFT code: both charges' relaxations, the points of both curves, and the searches for lower electronic states (170 atoms): 283 s on one H100.", "HSE06 relaxation of the perfect supercell, and band edges in the primitive cell, in our DFT code (170 atoms): 19 s on one H200.", "HSE06 electron–phonon couplings with the band edges in our DFT code (170 atoms): 206 s on one H100.", "DD-r²SCAN in our DFT code: both charges' relaxations, the points of both curves, and the searches for lower electronic states (170 atoms): 361 s on one H100.", "DD-r²SCAN relaxation of the perfect supercell, and band edges in the primitive cell, in our DFT code (170 atoms): 17 s on one H200.", "HISS in our DFT code: both charges' relaxations, the points of both curves, and the searches for lower electronic states (170 atoms): 355 s on one H100.", "HISS relaxation of the perfect supercell, and band edges in the primitive cell, in our DFT code (170 atoms): 51 s on one H200.", "r²SCAN in our DFT code: both charges' relaxations, the points of both curves, and the searches for lower electronic states (170 atoms): 1,019 s on 32 vCPUs (Intel Xeon 6975P-C).", "r²SCAN relaxation of the perfect supercell, and band edges in the primitive cell, in our DFT code (170 atoms): 20 s on 32 vCPUs (AMD EPYC)."]}